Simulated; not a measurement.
{"formula": "Fr3Au4", "space_group": "Cmcm", "property": "electric field gradients and quadrupole couplings", "method": {"name": "r²SCAN", "program": "dft", "known_error": "These runs use's own PAW data, which differ from the ground state's."}, "notes": ["The gradients are for atoms at rest. Vzz is the tensor's principal value of largest size. A coupling is the size of eQVzz/h, for the isotope's tabulated quadrupole moment Q (Stone, IAEA, INDC(NDS)-0833, 2021). A site's number counts its element's sites in the structure's order.", "Spin–orbit coupling is left out, which can move the gradients at and beside Au. In our tests it moved some heavy elements' by next to nothing, and Bi's in Bi₂Se₃ by over half.", "We haven't compared a gradient at Fr1 and Fr2 with measurement, so the known error doesn't cover it.", "The remaining notes are on the crystal's structure and ground state.", "Rough estimates, from structures that learned potentials relaxed, put some other structures of this formula higher, and DFT didn't calculate them.", "Nearly all the compounds of Fr from which the hull is built are copies of like elements' compounds, so a missing competing phase is likelier than usual."], "caution": "Some of these results are doubtful; see the notes after them.", "structure": {"cell": {"a": 5.193, "b": 12.592, "c": 15.069}, "sites": [["Fr", "4c", 0, 0.0492, 0.25], ["Fr", "8f", 0, 0.2587, 0.605], ["Au", "4a", 0, 0, 0], ["Au", "4c", 0, 0.374, 0.25], ["Au", "8f", 0, 0.4471, 0.0792]], "relaxed_in": "r²SCAN", "starting_structure": "a guess, made by putting other elements into another crystal's structure, with its cell estimated from like compounds, by learned potentials and a fit to DFT's volumes"}, "values": {"sites": {"Fr1": {"Vzz_1e21_V_per_m2": -14.0, "asymmetry": 0.4}, "Fr2": {"Vzz_1e21_V_per_m2": 24.5, "asymmetry": 0.86}, "Au1": {"Vzz_1e21_V_per_m2": -29.3, "asymmetry": 0.69, "Vzz_axis": "along a", "isotope": "197Au", "quadrupole_coupling_size_MHz": 388, "highest_NQR_line_MHz": 209}, "Au2": {"Vzz_1e21_V_per_m2": -47.0, "asymmetry": 0.18, "Vzz_axis": "along c", "isotope": "197Au", "quadrupole_coupling_size_MHz": 622, "highest_NQR_line_MHz": 313}, "Au3": {"Vzz_1e21_V_per_m2": 34.0, "asymmetry": 0.71, "Vzz_axis": "at 82° to its shortest bond (to Au)", "isotope": "197Au", "quadrupole_coupling_size_MHz": 450, "highest_NQR_line_MHz": 243}}}, "ground_state": {"method": "r²SCAN", "program": "dft", "energy_above_hull_meV_per_atom": 11, "magnetic_order": "none"}, "notes_on_the_results": {"notes": ["By Löwdin's projections in the DFT code, Au1's d orbitals hold 9.88 electrons, and dxy + dx²−y² − (dxz + dyz)/2 − dz² is +0.04, with z along the axis of Vzz; Au2's d orbitals hold 9.86 electrons, and dxy + dx²−y² − (dxz + dyz)/2 − dz² is +0.07, with z along the axis of Vzz; Au3's d orbitals hold 9.83 electrons, and dxy + dx²−y² − (dxz + dyz)/2 − dz² is −0.04, with z along the axis of Vzz. These counts move charge from anions to cations, so they compare only between sites with like neighbours, and to about 0.03 electron. A positive imbalance makes Vzz more positive, but uneven p orbitals, which aren't counted, often outweigh it.", "The gradient at Au1, Au2 and Au3 is less sure than the known error says. Those of linear gold(I) were 11 to 38% too small, and those of square-planar gold(III) up to 1.9 mm/s off, most of all where the measured one is near zero.", "At Fr1 and Fr2, a coarser mesh of k-points may change the gradient by up to a quarter, or by 0.04 × 10²¹ V/m² where it is small.", "Where the asymmetry is near 1, Vzz's sign and axis say little."]}, "run_times": {"this_property": ["r²SCAN single point with electric field gradients (14 atoms, 432 k-points): 4.7 min on 4 vCPUs (Intel Xeon).", "r²SCAN single point with electric field gradients on a coarser k-mesh as a check (14 atoms, 192 k-points): 1.8 min on 4 vCPUs (Intel Xeon).", "r²SCAN single point (14 atoms, 192 k-points): 2.6 min on 16 vCPUs (Intel Xeon).", "Together these used 68 vCPU-minutes."]}}